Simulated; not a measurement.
{"formula": "KBiSnI6", "space_group": "P312", "property": "Mössbauer parameters", "of": {"nucleus": "119Sn"}, "method": {"name": "r²SCAN+rVV10", "program": "dft", "known_error": "In our tests its isomer shifts missed 27 measured ones by 0.12 mm/s on average, and its splittings were typically a quarter off, and too large for tin(II)."}, "notes": ["The parameters are for atoms at rest. Velocities are for the γ ray of 23.87 keV. The splitting has the sign of eQVzz, for the excited level's tabulated quadrupole moment Q of −132 mb (Stone, IAEA, INDC(NDS)-0833, 2021).", "The isomer shift is against CaSnO₃ or SnO₂, from the density at the nucleus by a straight line that is fitted to the measured shifts of 27 sites. How well it ranks similar crystals hasn't been tested.", "Spin–orbit coupling is left out, which can move the gradients at and beside Bi, Sn and I. In our tests it moved some heavy elements' by next to nothing, and Bi's in Bi₂Se₃ by over half.", "The remaining notes are on the crystal's structure and ground state.", "Without spin–orbit coupling, the gap in r²SCAN+rVV10 of a compound of Pb, Bi or Po can be far wider than the real one, as it is in PbTe and Bi₂Te₃.", "With spin–orbit coupling a gap in r²SCAN+rVV10 is usually too narrow, so it needn't be nearer the real one than the gap without."], "values": {"sites": {"Sn": {"isomer_shift_mm_per_s": 4.08, "quadrupole_splitting_mm_per_s": 0.0, "Vzz_1e21_V_per_m2": 0.056, "asymmetry": 0, "Vzz_axis": "along c"}}}, "structure": {"cell": {"a": 7.944, "c": 7.432}, "sites": [["K", "1a", 0, 0, 0], ["Bi", "1d", "1/3", "2/3", 0.5], ["Sn", "1f", "2/3", "1/3", 0.5], ["I", "6l", 0.0076, 0.368, 0.2535]], "relaxed_in": "r²SCAN+rVV10", "starting_structure": "a calculated one from the Alexandria database"}, "ground_state": {"method": "r²SCAN+rVV10", "program": "dft", "energy_above_hull_meV_per_atom": 32, "magnetic_order": "none"}, "notes_on_the_results": {"notes": ["By Löwdin's projections, Sn's valence shell holds 1.98 s and 1.66 p electrons, of which the p orbital along the axis of Vzz holds 0.55 electrons, and the two across it 0.55 each on average. These counts move charge from anions to cations, so they compare only between sites with like neighbours, and to about 0.03 electron. In our tests an imbalance of under 0.2 electron followed the gradient poorly. In a few test crystals an s electron was worth about +3.6 mm/s of shift, and a p electron −0.4."]}, "run_times": {"this_property": ["r²SCAN+rVV10 single point with electric field gradients (9 atoms, 5×5×5 k-mesh): 41 s on 4 vCPUs (Intel Xeon).", "r²SCAN+rVV10 single point (9 atoms, 5×5×5 k-mesh): 56 s on 4 vCPUs (Intel Xeon).", "Together these used 6.5 vCPU-minutes."]}}